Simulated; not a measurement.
{"formula": "Zn3BeTe4", "space_group": "I-42m", "property": "point defect", "of": {"defect": "Pm on Zn's site", "site": ["Zn", "2a", 0, 0, 0]}, "method": {"name": "r²SCAN+rVV10 supercell at one k-point, searched from several starting structures in PBEsol, corrected for its size, and set against HSE06's band edges, with the 4f electrons of Pm held in the core, as many as Pm³⁺ has", "program": "VASP 6.6.1, with our DFT code for the band edges and the permittivity, and pydefect 0.10.1 for the correction", "known_error": "This sort of defect wasn't checked systematically, but donors' levels deeper than 0.1 eV were 0.4 eV from measured ones on average, and anion vacancies' 0.6 eV; any level at which the 4f shell of Pm gains or loses an electron is missing, and so is any charge that needs one; formation energies were 0.5 eV off for Schottky and Frenkel pairs, nearly all in halides, and a like calculation of neutral oxygen vacancies was 0.8 eV off."}, "notes": ["Charges from +1 to −3 were calculated, in a supercell of 48 atoms whose images lie 11.2 Å apart. There, at one mean-value k-point, away from Γ, VASP relaxed 23 defect structures with PBEsol, and then, with r²SCAN+rVV10, the best at each charge that the defect held. A relaxation stops, often at its first step in the second functional, once it is predicted to gain under 4 meV more in the first or 8 meV in the second, and that gain is counted. One that runs out of steps may have up to 50 meV left. The size correction (after Kumagai and Oba) uses a static permittivity of 9.8 to 9.9 by axis. Of two sites it is on the one that is lowest at a charge of +1, by 0.18 eV in PBEsol. Its other charges were started only there, and on another site its levels may differ.", "The remaining notes are on the crystal's structure and ground state.", "The gap in r²SCAN+rVV10 is typically 20 to 30% too narrow, by our tests.", "With spin–orbit coupling a gap in r²SCAN+rVV10 is usually too narrow, so it needn't be nearer the real one than the gap without."], "caution": "Some of these results are doubtful; see the notes after them.", "values": {"host_band_gap_eV": 2.78, "stable_charges": [1, 0, -1, -2], "transition_levels": [{"charges": "+1/0", "above_valence_band_eV": 1.9, "below_conduction_band_eV": 0.89}, {"charges": "0/-1", "above_valence_band_eV": 2.21, "below_conduction_band_eV": 0.58}, {"charges": "-1/-2", "above_valence_band_eV": 2.69, "below_conduction_band_eV": 0.09}], "formation_energy_with_fermi_level_at_valence_band_top_eV": {"+1": 0.97, "0": 2.87, "-1": 5.07, "-2": 7.76, "-3": 11.09}, "formation_energy_with_fermi_level_in_mid_gap_eV": 2.36, "growth_for_these_energies": {"favours_the_defect": "most", "chemical_potentials_from_elements_at_0_K_eV": {"Pm": -2.95, "Zn": -0.15}, "in_equilibrium_with": ["the phases into which the crystal would decompose, in its place", "elemental Be", "solid BeTe from the Materials Project", "solid ZnTe from the Materials Project", "solid Pm₂Te₃ (structure by analogy)"]}, "unpaired_electrons_outside_4f_shells": {"+1": 0, "0": 1, "-1": 0, "-2": 1}, "capture_of_a_carrier": {"charge_before": 0, "captures": "hole", "zero_phonon_line_eV": 1.9, "relaxation_energy_eV": 0.32, "mean_phonon_energy_meV": 17, "huang_rhys_factor": null, "classical_barrier_to_nonradiative_capture_eV": 1.91, "emission_peak_if_radiative_eV": 1.57, "emission_width_at_300_K_eV": 0.31}}, "structure": {"cell": {"a": 5.972, "c": 11.918}, "sites": [["Zn", "2a", 0, 0, 0], ["Zn", "4d", 0, 0.5, 0.25], ["Be", "2b", 0, 0, 0.5], ["Te", "8i", 0.2368, 0.2368, 0.3802]], "relaxed_in": "r²SCAN+rVV10", "starting_structure": "a calculated one from the Alexandria database"}, "ground_state": {"method": "r²SCAN+rVV10", "program": "our DFT code", "energy_above_hull_meV_per_atom": 6, "magnetic_order": "none"}, "notes_on_the_results": {"notes": ["Aligned by the mean electrostatic potential, HSE06's valence-band top lies 0.26 eV below r²SCAN+rVV10's, and its conduction-band bottom 0.23 eV above r²SCAN+rVV10's, whose gap is 2.29 eV with the supercell's settings. These values leave out spin–orbit coupling, which narrows the ground state's gap by 0.27 eV. Unless it is said below, a deep level stays put while those edges move, so its depth changes by that edge's shift.", "At a charge of +1, it has 4 Te at 2.95 to 3.46 Å, 1 Be at 3.38 Å and 2 Zn at 3.41 Å, where Zn had 4 Te at 2.64 Å, and lies 1.2 Å off the site. At a charge of 0, with one unpaired electron and 58% of the atoms' spin on one Pm, it has 2 Zn at 2.91 to 3.02 Å, 6 Te at 3.00 to 3.34 Å and 1 Be at 3.08 Å, where Zn had 4 Te at 2.64 Å (of which 1 Te is now 4.42 Å away), and lies 2.1 Å off the site. At a charge of −1, it has 1 Zn at 2.88 Å and 4 Te at 3.00 to 3.06 Å, where Zn had 4 Te at 2.64 Å, and one Zn atom has moved 1.6 Å towards the defect's site. At a charge of −2, with one unpaired electron and 68% of the atoms' spin on one Pm, it has 2 Zn at 2.98 to 3.21 Å and 4 Te at 3.01 to 3.04 Å, where Zn had 4 Te at 2.64 Å, and one Zn atom has moved 1.4 Å towards the defect's site.", "These energies put the crystal 6 meV per atom above its competing phases of other formulas, which is within the functional's error, so it is taken as level with them, which narrows the chemical potentials' range or fixes them.", "At a charge of 0 the defect can capture a hole from the valence-band top, which frees 1.90 eV. The atoms then move, by 11.3 amu^½ Å in mass-weighted distance, and give 0.32 eV to phonons, so the emission peaks at 1.57 eV. By the forces that set off that motion, the phonons' mean energy is 17 meV, and so the Huang–Rhys factor is 19. That makes the band 0.17 eV wide at half its height in the cold, and 0.31 eV at 300 K. The two states' parabolas cross 1.9 eV up, which is the classical barrier to capture without light. Any error in HSE06's gap passes into these energies. Stiff modes rule the phonons' mean energy, and far softer ones the atoms' motion, so that Huang–Rhys factor can't be trusted. This isn't the light of a transition within Pm's own d or f shells, which wasn't calculated. In our tests in GaN, this method's emission peaks were 0.15 to 0.9 eV too low.", "At a charge of −3 at least one starting structure didn't settle, or rearranged the whole cell, and is left out. The 4f electrons of Pm are held in the core, so any band edge, level or trapping that they would bring is left out. That near the conduction-band bottom, and at so high a charge, (−1/−2) may not lie in the gap at all, given the error of the correction for the cell's size.", "At a charge of −3, where it isn't stable, the last carriers may be the band's own, which only so small a cell holds near the defect. The level (−1/−2) lies inside r²SCAN's own conduction band, and would leave the gap if it moved with that edge to HSE06's. At a charge of 0 it has moved so far that it is really an interstitial beside a vacancy. Only the nearest neighbours are listed, so longer bonds may be left out. HSE06 often makes so wide a gap too narrow, by a few tenths of an eV or, in the widest, by over 2 eV, so levels may lie further from one edge or both than is given, and one just inside the true gap may be missed. The edges' error also passes into the formation energies of charged states, and of those with a shallow or localised carrier."]}, "run_times": {"this_property": ["Our DFT code, r²SCAN single point, 2 runs (8 atoms): 8 s (200 k-points) and 13 s (75 k-points) on 4 vCPUs.", "Our DFT code, r²SCAN single point with band energies, 2 runs (8 atoms, 75 k-points): 8 s (bands at 25 k-points) and 21 s (bands at 49 k-points) on 4 vCPUs.", "Our DFT code, HSE06 single point with band energies (8 atoms, 75 k-points, bands at 4 k-points): 79 s on 16 vCPUs (AMD EPYC).", "Our DFT code, r²SCAN single point with band energies (8 atoms, 5×5×5 k-mesh, bands at 4 k-points): 10 s on 4 vCPUs (AMD EPYC).", "Our DFT code, r²SCAN DFPT Γ-point phonons, permittivity and Born charges with their ground state (8 atoms, 75 k-points, 7×7×7 k-mesh for the density and further k-points of its own for the field's response): 51 s on 16 vCPUs (AMD EPYC).", "pydefect, finite-size charge corrections, 25 runs: 2 to 3 s each on 4 vCPUs (AMD EPYC), summing to 54 s.", "Its runs, timed or not, include those on the perfect crystal, and any on an element, but not those behind its hull of competing phases."]}}